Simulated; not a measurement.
{"formula": "PbGaNbO5", "space_group": "C2/c", "property": "orbital make-up of the electronic states", "method": {"name": "r²SCAN, with Löwdin's projections of the states", "program": "our DFT code", "known_error": "In our tests on 61 crystals, our DFT code and VASP agreed within 0.05 eV on a centre and 1 point on a share nine times in ten, but another choice of orbitals often changes a share by 10 to 60% of itself, and typically moves a centre by 0.1 eV, or by 0.3 for an early metal's d and 0.7 for a metal's p."}, "notes": ["Our DFT code projects the states on free atoms' orbitals, made orthogonal by Löwdin's method, and our own script averages over energy, so counts and shares are approximate.", "A shell's centre is the mean energy of the middle 80% of its filled states, over all its element's atoms, and its marks are the means around their 10% and 90% points. Its count includes its share of the bonds, so a formally empty shell has one too.", "What a shell has below the lowest energy that is counted, as in the 2s bands of N, O and F, is left out, so its count can be short.", "Energies are from the valence-band top, and states are counted down to −12 eV, or −17 for Pb 6s and Ga 4s. A shell may have gaps between its marks, so its centre is a mean and needn't be a level. Weight in a distant band can pull a mark far out, and the centre too.", "The shares of the highest filled and the lowest empty state are means over any states that are degenerate with them. Those within 0.3 eV can differ, since a flatter band nearby can outweigh that state.", "The rest of the states lies in shells that aren't named, such as most elements' outer s, or in no orbital, as between the atoms. Most metals' empty p shells aren't projected on, so their neighbours' counts and shares take in part of that weight.", "These states are calculated without spin–orbit coupling, which would split Pb 6p.", "The remaining notes are on the crystal's structure and ground state.", "The gap in r²SCAN is typically 20 to 30% too narrow, by our tests."], "values": {"filled_shells": {"Pb 6s": {"electrons_per_atom": 1.9, "centre_eV": -5.54, "lower_mark_eV": -7.4, "upper_mark_eV": -0.7}, "Pb 6p": {"electrons_per_atom": 0.8, "centre_eV": -3.43, "lower_mark_eV": -5.1, "upper_mark_eV": -1.7}, "Ga 4s": {"electrons_per_atom": 0.5, "centre_eV": -6.24, "lower_mark_eV": -6.9, "upper_mark_eV": -4.3}, "Ga 4p": {"electrons_per_atom": 0.8, "centre_eV": -4.13, "lower_mark_eV": -6.1, "upper_mark_eV": -2.3}, "Nb 4d": {"electrons_per_atom": 2.5, "centre_eV": -4.31, "lower_mark_eV": -6.4, "upper_mark_eV": -2.1}, "O 2p": {"electrons_per_atom": 4.9, "centre_eV": -2.88, "lower_mark_eV": -5.5, "upper_mark_eV": -1.3}}, "shares_within_0.3_eV_of_the_valence_band_top_percent": {"O 2p": 72, "Pb 6s": 24, "Nb 4d": 2, "Pb 6p": 1, "the rest": 2}, "shares_within_0.3_eV_of_the_conduction_band_bottom_percent": {"Nb 4d": 77, "O 2p": 14, "Pb 6p": 3, "Ga 4s": 2, "Ga 4p": 2, "the rest": 2}, "shares_of_the_highest_filled_state_percent": {"O 2p": 73, "Pb 6s": 25, "the rest": 1}, "shares_of_the_lowest_empty_state_percent": {"Nb 4d": 71, "O 2p": 14, "Ga 4s": 9, "the rest": 5}}, "structure": {"cell": {"a": 6.975, "b": 9.291, "c": 7.516, "beta": 114.36}, "sites": [["Pb", "4e", 0, 0.3269, 0.25], ["Ga", "4e", 0, 0.6855, 0.25], ["Nb", "4a", 0, 0, 0], ["O", "4e", 0, 0.0615, 0.25], ["O", "8f", 0.0953, 0.2008, 0.6015], ["O", "8f", 0.2044, 0.4377, 0.9115]], "relaxed_in": "r²SCAN", "starting_structure": "a calculated one from the Alexandria database"}, "ground_state": {"method": "r²SCAN", "program": "our DFT code", "energy_above_hull_meV_per_atom": 24, "magnetic_order": "none"}, "run_times": {"this_property": ["Our DFT code, r²SCAN single point with density of states (16 atoms, 100 k-points, 968-point k-mesh for the density of states): 46 s on 16 vCPUs (Intel Xeon)."]}}